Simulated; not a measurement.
{"formula": "KNaCrO4", "space_group": "P3m1", "property": "band gap", "method": {"name": "HSE06, without phonons or spin–orbit coupling, but for the values that name the coupling", "program": "dft", "known_error": "We have no test on chromates, and in our tests on 35 oxides of other early transition metals with wide gaps, HSE06 lay 1.0 eV above the measured edge of absorption on average."}, "notes": ["The chromate ion also absorbs light below this gap, by an excitation within the ion, so the gap is no edge of absorption.", "HSE06's band edges were sought on its k-mesh, at points where the ground state's bands lie at or near their edges, and where its own levels pointed to a narrower gap. So a place that symmetry doesn't fix is usually taken from those bands, and is only rough.", "Coordinates of k are in the reciprocal axes of the conventional cell."], "values": {"band_gap_eV": 4.45, "gap_type": "indirect", "valence_top_at": "Γ", "conduction_bottom_at": "near k = (0.4, 0, 0.26)", "least_direct_gap_eV": 4.5, "least_direct_gap_at": "M", "band_gap_with_spin_orbit_eV": 4.45}, "structure": {"cell": {"a": 5.757, "c": 7.346}, "sites": [["K", "1a", 0, 0, 0], ["K", "1b", "1/3", "2/3", 0.3458], ["Na", "1a", 0, 0, 0.5003], ["Na", "1c", "2/3", "1/3", 0.6892], ["Cr", "1b", "1/3", "2/3", 0.7789], ["Cr", "1c", "2/3", "1/3", 0.2202], ["O", "1b", "1/3", "2/3", 0.999], ["O", "1c", "2/3", "1/3", -0.0019], ["O", "3d", 0.1788, 0.8212, 0.6997], ["O", "3d", 0.8207, 0.1793, 0.2997]], "relaxed_in": "r²SCAN", "starting_structure": "a calculated one, made by putting other elements into a structure from the Materials Project or the Crystallography Open Database and relaxing it with the learned potential PET-OMat"}, "ground_state": {"method": "r²SCAN", "program": "dft", "energy_above_hull_meV_per_atom": 18, "band_gap_eV": 3.29, "magnetic_order": "none"}, "notes_on_the_results": {"notes": ["Spin–orbit coupling doesn't change the gap in r²SCAN on this structure, and so is taken not to change HSE06's."]}, "run_times": {"this_property": ["HSE06 single point with band energies (14 atoms, 36 k-points, bands at 5 k-points): 54 s on 16 vCPUs (AMD EPYC).", "r²SCAN+SOC single point with band energies (14 atoms, 48 k-points, with a search for the band edges over many further k-points): 23 s on 16 vCPUs (Intel Xeon).", "Together these used 21 vCPU-minutes.", "Of these, the runs added for a study of the band edges with spin–orbit coupling (methods run: r²SCAN+SOC) used 6.1 vCPU-minutes.", "A calculation may also rest on runs that weren't added for it."]}}